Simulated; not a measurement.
{"material": "amorphous Ta₇₆Ba₁₅Ge₉ oxide", "nominal_atomic_percent": {"Ba": 4.64, "Ge": 2.79, "O": 69.04, "Ta": 23.53}, "how_its_cells_were_made": "The learned potential PET-MAD-S 1.6 cooled 6 melts of about 102 atoms (starting temperature 4200 to 4500 K) at 93 to 98 K/ps, with its pressure corrected to DFT's, to 45% of their starting temperature, and then to 300 K in a few ps. VASP, in r²SCAN+rVV10 without spin, then relaxed each glass's atoms and volume at 0 K. Springs kept the hot anions from pairing. So fast a quench leaves more disorder than a real glass has, and the composition may really crystallise or unmix.", "cell": "Number 1 of 6. One cell's values scatter about the glass's.", "atoms_in_the_cell": {"Ba": 5, "Ge": 3, "O": 71, "Ta": 24}, "structure": {"method": "A learned potential's quench, last relaxed in r²SCAN+rVV10 by our DFT code.", "cubic_cell_side_angstrom": 11.715, "positions_angstrom": {"Ba": [[8.88, 6.26, 8.39], [8.24, 10.94, 6.26], [9.96, 10.1, 2.45], [5.36, 8.68, 8.06], [5.87, 10.96, 1.11]], "Ge": [[11.05, 8.43, 6.1], [0.09, 0.04, 8.92], [8.17, 2.38, 10.36]], "O": [[7.45, 10.25, 8.62], [3.01, 1.42, 6.83], [3.65, 7.54, 6.24], [9.93, 7.02, 5.91], [2.91, 10.92, 0.14], [2.3, 1.6, 1.2], [0.65, 1.89, 3.85], [7.47, 5.42, 10.56], [3.63, 7.58, 9.86], [5.01, 9.72, 10.67], [9.25, 8.6, 9.77], [6.45, 9.04, 5.63], [8.07, 10.29, 0.03], [3.16, 10.19, 8.77], [10.96, 4.6, 7.85], [0.9, 11.23, 7.47], [2.15, 5.4, 10.45], [6.91, 1.49, 1.95], [4.74, 9.2, 2.83], [7.0, 4.42, 1.55], [2.9, 5.86, 1.44], [2.38, 11.54, 3.11], [1.34, 0.46, 10.02], [4.99, 5.2, 11.01], [11.4, 6.58, 9.69], [9.59, 2.06, 2.96], [0.04, 3.69, 1.88], [11.44, 1.56, 0.15], [10.7, 8.24, 0.15], [2.43, 6.32, 3.84], [1.17, 9.17, 10.23], [7.51, 6.85, 4.11], [0.86, 7.82, 5.54], [2.57, 3.71, 2.8], [8.92, 2.75, 0.25], [6.55, 2.92, 10.23], [10.32, 9.74, 5.26], [8.53, 2.13, 6.86], [2.88, 4.62, 5.94], [6.18, 6.33, 8.56], [5.16, 2.87, 6.28], [5.2, 6.98, 1.0], [4.99, 6.92, 3.68], [8.4, 4.77, 5.82], [10.64, 10.66, 9.62], [4.79, 11.42, 6.96], [1.71, 3.51, 8.21], [3.81, 1.84, 4.22], [3.08, 8.16, 0.53], [4.29, 4.06, 8.58], [1.58, 6.17, 7.68], [8.53, 0.73, 9.99], [9.17, 3.32, 9.24], [6.92, 3.99, 7.75], [0.27, 10.84, 1.14], [10.01, 5.16, 0.35], [7.46, 9.56, 3.03], [0.31, 6.35, 1.63], [9.46, 4.54, 3.33], [10.63, 2.91, 5.66], [11.15, 8.56, 7.86], [2.38, 8.69, 3.14], [11.71, 3.85, 10.41], [8.15, 7.02, 1.04], [6.78, 1.19, 5.42], [4.88, 11.22, 4.27], [2.71, 10.19, 5.72], [7.1, 3.33, 4.08], [0.24, 4.84, 4.19], [9.95, 7.22, 3.07], [11.0, 1.44, 8.26]], "Ta": [[9.11, 6.06, 4.48], [3.52, 6.38, 11.28], [0.83, 5.08, 9.05], [1.26, 0.29, 0.25], [10.9, 3.18, 3.86], [10.15, 2.91, 7.61], [2.25, 6.55, 5.89], [10.18, 6.8, 1.18], [1.36, 5.19, 2.66], [8.62, 10.47, 10.02], [6.36, 8.42, 3.94], [10.83, 3.33, 0.22], [2.34, 1.89, 3.06], [7.17, 3.19, 6.05], [5.99, 4.66, 9.29], [7.87, 2.9, 2.43], [3.66, 7.39, 2.48], [4.95, 0.96, 5.54], [3.28, 3.35, 7.19], [3.22, 9.43, 10.72], [3.27, 10.18, 3.89], [2.8, 11.2, 7.29], [6.76, 5.92, 0.5], [11.21, 8.46, 9.81]]}}, "density": {"method": "The volume that VASP's r²SCAN+rVV10 gave after the learned potential's quench.", "known_error": "It was 4% from the measured density (root mean square) in 45 oxide glasses and dense films.", "g_per_cm3": 6.59}, "thermal_conductivity": {"method": "Calculated by the harmonic theory of Allen and Feldman, in r²SCAN+rVV10 without spin, by our plane-wave PAW DFT code. That relaxed the cell's atoms again at its volume, to 0.003 eV/Å, and found its force constants by perturbation theory, at 500 eV and Γ. They were interpolated to 4×4×4 wavevectors, with the long-ranged forces of the Born charges. A mode's diffusivity sums its couplings to the others by the heat flux, and we gave that sum's delta function a Gaussian's standard deviation of 0.98 meV, which is four spacings of the lower half of the modes. The modes have Bose–Einstein statistics, and the structure is frozen at every temperature. Anharmonicity, the long free paths of sound waves, any electrons' heat and a film's interfaces are left out.", "known_error": "It usually reads low, and it failed its check on films. For about 55 bulk oxide glasses at room temperature, it gave a median 0.8 of the measured value, and 0.65 to 1.1 for eight in ten. About a quarter of those were measured as diffusivities, which we multiplied by our own heat capacities. For 19 oxide and nitride films the median was 0.8 too, but that range was 0.5 to 1.6, and it predicted the changes between one laboratory's films no better than assuming none. In–Zn and In–Ga–Zn oxides read 0.45 to 0.75, and no oxide of Hf or Zr could be checked. Other temperatures are nearly unchecked, and the cold values can be much lower still, as Si₃N₄'s was at 100 K.", "at_300_k_w_per_m_k": 0.556, "along_x_y_and_z_at_300_k_w_per_m_k": [0.559, 0.546, 0.564], "by_temperature_w_per_m_k": {"100 K": 0.325, "150 K": 0.414, "200 K": 0.476, "250 K": 0.522, "300 K": 0.556, "400 K": 0.602, "500 K": 0.63, "600 K": 0.647}}, "dielectric_response": {"method": "Perturbation theory in r²SCAN+rVV10 by our DFT code, on a shifted 2×2×2 mesh, with the ions' part from the harmonic modes at Γ. One soft mode can dominate that part in a cell.", "known_error": "These weren't themselves checked against measurements. In 356 oxide cells both constants were a median 2% above those of a method in VASP, whose static constant erred by about 25% against measured oxides. That one was 1.6 to 1.8 times too high for five of nine films with much La or Zr, and only 0.4 to 0.6 of the four highest measured constants, those of Nb₂O₅, SrTa₂O₆, LaLuO₃ and a bismuth borate.", "electronic_dielectric_constant": 3.73, "static_dielectric_constant": 14.7, "mean_born_charges_e": {"Ba": 2.91, "Ge": 3.86, "O": -2.32, "Ta": 5.78}}, "run_times": ["r²SCAN+rVV10 relaxation, perturbation theory with a field and Allen–Feldman sums in our DFT code (103 atoms): 790 s on 16 vCPUs (AMD EPYC)."]}